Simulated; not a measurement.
{"material": "amorphous SiO₂/largely crystalline HfO₂ with an oxide layer of 50% B and 50% Dy", "family": "dipole layers between amorphous silica and largely crystalline hafnia", "design": {"dopant": "B", "codopant": "Dy", "share": 50}, "added_cations_1e14_per_cm2": {"B": 3.63, "Dy": 3.63}, "method": "Learned potentials made this structure. NEP89 quenched the two films, and PET-MAD relaxed them, and then, with every mass set to 25 u, melted the middle of the stack at 5000 K, held it at 3200 K for 4.5 ps, cooled it to 1400 K in 9 ps and then to 100 K, and relaxed it. r²SCAN in our DFT code at 500 eV (PAW, Γ point, dipole correction) then relaxed it for up to 12 steps, towards 0.12 eV/Å. Atoms tagged 0 stayed where the potentials put them, and those tagged 2 moved as one body. The undoped stacks' and crystalline oxides' values were calculated beforehand in our DFT code, with the same PAW files. A threshold shift is the vacuum step of a blank, which is the same stack with a layer of HfO₂, less this stack's. The learned potential is poor for open 4f shells, so it melted Y in place of Dy, and only the DFT relaxation tells the two apart. There Dy is trivalent, with its 4f electrons held in the core, so their levels are left out of the gap.", "check_against_measurements": {"summary": "This method missed its check against measured shifts twice. At first, against the stack with no layer, only three of La, Al, Y, Mg and Sc had the right sign, where four were asked. The blank was brought in after that, and Ti, Ta, Sr and three lanthanides were tried, the last with Y standing in for them in the melt. Differences between layers were then 0.32 V off (root mean square), where 0.25 was allowed and predicting no change gives 0.44. Against the blank, ten of the 11 shifts were too negative, and two of the three measured as positive weren't reproduced. The most negative shift was about twice the largest reported for it, and for the four new elements with negative measured shifts, differences were no better than predicting none. So the check supports a large change's direction, and not its size. Most measured doses are unknown, and two values are inferred from abstracts. The other elements, and the gap, thickness and energy, are unchecked.", "properties": {"threshold shift": {"bar": "missed, with differences between layers 0.32 V off, where 0.25 was allowed and predicting no change gives 0.44, and two of three measured positive shifts not reproduced", "least_change_taken_as_resolved": "0.75 V"}}}, "limits": "There is no silicon channel, gate metal or fixed charge, and the layer was put at the interface by hand. The potentials have no explicit long-range electrostatics. PET-MAD's energies favour large dipoles more than r²SCAN's do, so it probably exaggerates differences between layers. The slab's free faces can set its gap. The melt's height is fixed by an assumed volume for each oxide, which the added thickness mostly repeats.", "caution": "Some of these results are doubtful; see the notes after them.", "zero_of_the_shifts": "The blank only adds HfO₂ to HfO₂, which should shift nothing, yet its vacuum step lies 0.26 ± 0.05 V from that of the stack with no layer, for an unknown cause. So the zero of these shifts is unsure by about that much, and those from the blank were mostly more negative than the measured ones.", "cells": 128, "threshold_shift_V": {"mean": -0.361, "standard_error": 0.077}, "added_thickness_angstrom": {"mean": 2.339, "standard_error": 0.024}, "slab_gap_r2SCAN_plus_HSE06_opening_eV": {"mean": 5.103, "standard_error": 0.042}, "energy_per_cation_from_crystalline_oxide_eV": {"mean": -0.075, "standard_error": 0.031}, "single_cells_shifts_V": [0.48, -0.81, -0.04, -1.05, -0.11, -0.02, -0.75, -1.13, -0.99, -1.26, -0.12, 0.01, -3.56, -0.64, -0.33, -0.15, 0.27, -1.6, -0.87, 0.73, -1.64, -0.48, 0.17, -0.3, 1.47, 0.47, -0.83, -0.99, -0.41, -0.56, 0.22, -0.76, -0.95, 0.07, 0.25, -1.21, -0.92, -0.4, -0.81, 0.04, 0.6, 0.49, 0.21, -0.6, -1.64, 0.82, 0.0, -0.56, 0.25, -0.42, -0.06, -1.07, 0.22, 0.42, 0.58, 0.36, -0.09, 0.75, -1.05, -0.87, 0.17, -1.54, -0.32, 0.06, -1.0, 0.21, 0.74, 0.3, -0.29, -0.55, 0.26, 1.09, -1.22, -1.34, -0.48, -0.93, 0.31, 0.34, -1.02, 0.91, -0.91, -0.74, -0.32, 0.31, 0.05, -0.46, 0.08, 1.31, -0.38, -0.02, -0.62, -2.63, 0.76, -1.79, -1.49, 0.9, -2.42, -1.47, -2.79, -1.13, -0.93, -0.69, 0.07, 0.06, 2.03, -0.36, 0.28, -0.39, -0.81, -0.95, -0.52, 1.34, 0.33, -0.02, 0.32, -1.99, 0.55, -1.17, -0.16, -1.51, -0.6, -0.08, 0.69, -0.72, -1.11, -0.65, 0.12, -0.15], "report": "Means over 128 cells, each ± its standard error. Learned potentials melted, quenched and relaxed them, and r²SCAN relaxed their middles further.\nThreshold shift from the blank: −0.36 ± 0.08 V. Single cells scatter by 0.87 V, with quartiles of −0.92, −0.33 and +0.23 V.\nThat is a dipole of −0.13 ± 0.03 D for each added cation, counted positive where the hafnia's side is positive.\nFrom the stack with no layer, the shift would be −0.10 ± 0.07 V. The check against measurements didn't settle which zero is better.\nFormal ionic charges on the same atoms, with no electronic screening, would give −0.50 ± 0.29 V from the blank.\nIn 4 of the cells, HSE06 at fixed atoms moves the shift by −0.00 ± 0.01 V. That isn't included.\nNo measured shift was compared for B.\nMeasured with Dy alone, in other stacks: about −0.25 V from a 1 nm cap, of which an unknown share reached the interface (Van Elshocht et al., Journal of Vacuum Science and Technology B 27, 209, 2009).\nB: effective coordination number 3.0, with B–O bonds of 1.37 Å. Of its oxygens, 25% also bind Si and 54% Hf. Its depths have a standard deviation of 1.7 Å.\nDy: effective coordination number 5.2, with Dy–O bonds of 2.25 Å. Of its oxygens, 36% also bind Si and 61% Hf. Its depths have a standard deviation of 1.8 Å.\nAgainst the stack with no layer, Si–O–Si bridges change by −1.1 ± 0.2 a cell, and oxygens on just one Si by +2.2 ± 0.3. Against the blank, whose HfO₂ itself opens about two bridges, they change by +1.0 ± 0.2 and −1.9 ± 0.4.\nThickness added to the stack with no layer: +2.34 ± 0.02 Å. The melt was held 2.38 Å taller, by an assumed 32.8 Å³ for each added cation with its oxygen, so this thickness mostly repeats an input.\nGap of the whole slab: 5.10 ± 0.04 eV, against 5.09 in the blank. It is r²SCAN's mean of 4.03 eV, plus the 1.07 eV that HSE06 adds in 4 of the cells.\nIn r²SCAN the highest filled state lies 95% on O, with 30% in the two unmelted outer layers. In r²SCAN the lowest empty state lies 49% on Hf, 45% on O, with 69% in the two unmelted outer layers. A state's shares are as our DFT code divides it among the atoms, and another division would give other shares.\nEnergy to take in a cation from B₂O₃ (space group 152, relaxed in r²SCAN in VASP) and Dy₂O₃ (space group 206, relaxed in r²SCAN in VASP): −0.08 ± 0.03 eV. It includes what the fast quench leaves in the glass.\nThe learned potential is poor for open 4f shells, so it melted Y in place of Dy, and only the DFT relaxation tells the two apart. There Dy is trivalent, with its 4f electrons held in the core, so their levels are left out of the gap.\nr²SCAN's root mean square force on the melted atoms was 0.18 eV/Å before it relaxed them. The largest force left in a cell has a median of 0.11 eV/Å, and is at most 2.72.", "notes_on_the_results": {"known_limit": "Where our DFT code holds a lanthanide's 4f shell in the core, it uses pslibrary's PAW files with an added f projector. That projector was set by agreement with VASP, so a repeat in VASP isn't wholly independent. "}, "run_times": ["melt and quench of 2 cells with the learned potential PET-MAD, 64 runs (164 atoms): 2,063 to 5,415 s each on 4 vCPUs (AMD EPYC, Intel Xeon).", "r²SCAN relaxation in our DFT code, 128 runs (164 atoms): 121 to 945 s each on 16 vCPUs (AMD EPYC, Intel Xeon).", "HSE06 single point in our DFT code, 4 runs (164 atoms): 488 to 1,310 s each on 16 vCPUs (AMD EPYC, Intel Xeon)."]}